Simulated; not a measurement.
{"formula": "C28H32CdN2O4P2S4", "space_group": "P-1", "property": "relaxed structure and formation energy", "method": {"name": "r²SCAN+rVV10", "program": "dft", "known_error": "On molecular and organic crystals with hydrogen in our tests, none with a Hubbard U, it put 14 formation energies 0.1 eV per atom below their measured enthalpies, and made volumes 5% too small, on average. Its competing phases and elements may have used any of our builds. Put on one zero, their energies agreed within 0.13 meV per atom in nine of ten, but about one magnetic run in fifty ended in another state."}, "notes": ["The hull is built from a list of measured and predicted phases of these elements, in the same method. Most of those were relaxed by a learned potential and then loosely by DFT, which in a few left the potential's cell as it was.", "The formation energy leaves out zero-point energy, which matters with so much hydrogen.", "An organic compound can lie far above the hull and still keep, since its bonds change only over high barriers.", "The groups are judged by their atoms' distances, and leave out bonds to metals.", "A label such as H1 counts that element's sites, in the structure's order.", "Our list of phases has no other structure of this formula, so none was compared.", "The gap in r²SCAN+rVV10 is typically 20 to 30% too narrow, by our tests."], "structure": {"cell": {"a": 7.952, "b": 9.931, "c": 10.213, "alpha": 92.29, "beta": 99.37, "gamma": 100.58}, "sites": [["N", "2i", 0.2241, 0.0077, 0.1915], ["H", "2i", 0.0087, 0.9071, 0.3776], ["H", "2i", 0.0971, 0.8211, 0.5978], ["H", "2i", 0.0613, 0.5327, 0.1739], ["H", "2i", 0.1271, 0.6097, 0.339], ["H", "2i", 0.1992, 0.2008, 0.2555], ["H", "2i", 0.2148, 0.6394, 1.0079], ["H", "2i", 0.2372, 0.6372, 0.8392], ["H", "2i", 0.2663, 0.5162, 0.2664], ["H", "2i", 0.3301, 0.5228, 0.9451], ["H", "2i", 0.2656, 0.8145, 0.1446], ["H", "2i", 0.3089, 0.536, 0.5034], ["H", "2i", 0.387, 0.2048, 0.4729], ["H", "2i", 0.3924, 0.4521, 0.7231], ["H", "2i", 0.4425, 0.2824, 0.0981], ["H", "2i", 0.4468, 0.8371, 0.9678], ["H", "2i", 0.4624, 0.8014, 0.3524], ["Cd", "1a", 0, 0, 0], ["C", "2i", 0.0084, 0.2384, 0.4743], ["C", "2i", 0.0588, 0.191, 0.5969], ["C", "2i", 0.0987, 0.3626, 0.439], ["C", "2i", 0.1314, 0.5219, 0.2724], ["C", "2i", 0.1979, 0.2671, 0.6883], ["C", "2i", 0.2604, 0.1142, 0.2822], ["C", "2i", 0.2381, 0.4395, 0.5287], ["C", "2i", 0.2855, 0.3916, 0.6531], ["C", "2i", 0.3038, 0.6266, 0.9395], ["C", "2i", 0.2974, 0.8994, 0.2198], ["C", "2i", 0.3673, 0.1155, 0.4038], ["C", "2i", 0.4065, 0.8923, 0.3385], ["C", "2i", 0.4432, 0.0019, 0.4355], ["C", "2i", 0.4692, 0.7318, 0.9708], ["P", "2i", 0.248, 0.2045, 0.8499], ["O", "2i", 0.0436, 0.3974, 0.3152], ["O", "2i", 0.4448, 0.2855, 0.8954], ["S", "2i", 0.1001, 0.2657, 0.9745], ["S", "2i", 0.2321, 0.001, 0.8344]], "relaxed_in": "r²SCAN+rVV10", "before_relaxation": {"source": "a measured one from the Crystallography Open Database", "space_group": "P-1", "cell": {"a": 8.18, "b": 9.884, "c": 10.417, "alpha": 90.74, "beta": 101.9, "gamma": 100.78}, "sites": [["N", "2i", 0.2199, 0.0123, 0.1933], ["H", "2i", 0.0149, 0.8713, 0.3669], ["H", "2i", 0.0872, 0.7897, 0.5768], ["H", "2i", 0.1111, 0.5348, 0.1837], ["H", "2i", 0.166, 0.6065, 0.3287], ["H", "2i", 0.1718, 0.1747, 0.2764], ["H", "2i", 0.24, 0.6747, 0.9908], ["H", "2i", 0.2451, 0.6519, 0.8394], ["H", "2i", 0.2773, 0.5058, 0.2823], ["H", "2i", 0.3089, 0.5454, 0.9436], ["H", "2i", 0.3088, 0.8531, 0.1452], ["H", "2i", 0.3252, 0.5209, 0.5119], ["H", "2i", 0.3487, 0.1701, 0.4792], ["H", "2i", 0.3975, 0.4393, 0.7219], ["H", "2i", 0.4551, 0.3047, 0.1059], ["H", "2i", 0.4756, 0.8254, 0.9406], ["H", "2i", 0.4942, 0.8408, 0.3424], ["Cd", "1a", 0, 0, 0], ["C", "2i", 0.0112, 0.2568, 0.4838], ["C", "2i", 0.0541, 0.2083, 0.6085], ["C", "2i", 0.1122, 0.3733, 0.4478], ["C", "2i", 0.1617, 0.5228, 0.2757], ["C", "2i", 0.1981, 0.2763, 0.6972], ["C", "2i", 0.2366, 0.1039, 0.2905], ["C", "2i", 0.2562, 0.4413, 0.5365], ["C", "2i", 0.2991, 0.3928, 0.6612], ["C", "2i", 0.3032, 0.6425, 0.93], ["C", "2i", 0.3162, 0.9187, 0.2147], ["C", "2i", 0.3434, 0.1024, 0.412], ["C", "2i", 0.4275, 0.9105, 0.3326], ["C", "2i", 0.4417, 0.0032, 0.4358], ["C", "2i", 0.4801, 0.7272, 0.9551], ["P", "2i", 0.2434, 0.2099, 0.8593], ["O", "2i", 0.061, 0.4092, 0.3222], ["O", "2i", 0.4368, 0.2879, 0.9096], ["S", "2i", 0.0952, 0.2681, 0.9718], ["S", "2i", 0.2257, 0.0057, 0.8454]]}}, "values": {"formation_energy_eV_per_atom": -0.188, "energy_above_hull_meV_per_atom": 193, "cohesive_energy_eV_per_atom": 4.74, "band_gap_eV": 2.06, "gap_is_direct": false, "least_direct_gap_eV": 2.09, "density_g_per_cm3": 1.62, "volume_Å3_per_atom": 10.69, "magnetic_order": "none", "covalent_groups_of_non_metals_per_formula_unit": {"C10H8N2": 1, "C9H12O2PS2": 2}, "dimensions_of_bonding": 1, "is_polar": false, "nearest_neighbours_Å": {"H–C": 1.08, "N–C": 1.33, "C–O": 1.35, "C–C": 1.38, "P–O": 1.61, "P–S": 2.0, "N–Cd": 2.41}, "neighbours": {"N": "2 C at 1.33 and 1.34 Å (118° apart) and 1 Cd at 2.41 Å", "H1, H2, H3, H4, H5, H6, H7, H8, H9, H10, H11, H12, H13, H14, H15 and H16": "1 C at 1.08 to 1.10 Å", "Cd": "2 N at 2.41 Å and 4 S (2 at 2.65 and 2 at 2.70 Å) [CdN₂S₄ octahedron, angles 78 to 102°]", "C1, C2, C7, C8, C11 and C12": "1 H at 1.08 to 1.09 Å and 2 C at 1.38 to 1.40 Å (C–C–C 119 to 121°)", "C3": "1 O at 1.35 Å and 2 C at 1.40 Å", "C4": "3 H (2 at 1.09 and 1 at 1.10 Å) and 1 O at 1.43 Å", "C5": "2 C at 1.39 and 1.40 Å (119° apart) and 1 P at 1.80 Å", "C6 and C10": "1 H at 1.08 to 1.09 Å, 1 N at 1.33 to 1.34 Å and 1 C at 1.38 Å (N–C–C 123°)", "C9": "3 H at 1.09 Å and 1 C at 1.50 Å", "C13": "3 C (2 at 1.40 and 1 at 1.48 Å)", "C14": "2 H at 1.09 Å (108° apart), 1 O at 1.46 Å and 1 C at 1.50 Å (O–C–C 108°)", "P": "1 O at 1.61 Å, 1 C at 1.80 Å and 2 S at 2.00 and 2.01 Å", "O1": "2 C at 1.35 and 1.43 Å (118° apart)", "O2": "1 C at 1.46 Å and 1 P at 1.61 Å (C–O–P 117°)", "S1 and S2": "1 P at 2.00 to 2.01 Å and 1 Cd at 2.65 to 2.70 Å (P–S–Cd 84 to 85°)"}, "lowest_mixture_of_other_formulas": [{"formula": "CH4", "space_group": "I-43m", "share_of_atoms": 0.377, "formation_energy_eV_per_atom": -0.258, "structure_is_from": "the Materials Project"}, {"formula": "C", "share_of_atoms": 0.308}, {"formula": "NH4H2PO4", "space_group": "Fdd2", "share_of_atoms": 0.164, "formation_energy_eV_per_atom": -1.296, "structure_is_from": "the Materials Project"}, {"formula": "(NH4)2P2S6", "space_group": "I222", "share_of_atoms": 0.123, "formation_energy_eV_per_atom": -0.406, "structure_is_from": "our own calculations"}, {"formula": "CdS", "space_group": "P6_3mc", "share_of_atoms": 0.027, "formation_energy_eV_per_atom": -0.786, "structure_is_from": "the Materials Project"}], "energy_above_that_mixture_meV_per_atom": 193}, "measured": ["Measured at 120 K: a = 8.180 Å, b = 9.884 Å, c = 10.417 Å, α = 90.74°, β = 101.90° and γ = 100.78° (Crystal Structure Report Archive 235, 2006; COD 1519782). The relaxed volume is 3.5% smaller. In the measured cell, the relaxed fractional coordinates put every atom but H within 0.25 Å of its measured place, and every H within 0.47 Å. A measured place of H is often rough, above all where it was found with X-rays, which hardly see H and put it too near the atom that it is bonded to."], "notes_on_the_results": {"notes": ["DFT reaches this structure both by itself and after a learned potential has taken the relaxation's first steps. No distortion of lower symmetry was looked for, except any that an order of spins or orbitals brings, so the crystal may be unstable against one.", "Through its 2 N and 4 S, Cd shares edges with 2 P. Through its 1 O and 2 S, P shares an edge with 1 Cd. That count leaves out C.", "The strongest bonds, judged by their lengths, form chains, and the shortest contact between those is H–H at 2.12 Å. Between atoms other than H it is C–O at 3.31 Å.", "The formation energy is relative to N₂ molecules, H₂ molecules, hcp Cd, graphite, black P (measured enthalpies usually start from red P or else from white P, which lies higher), O₂ molecules and orthorhombic S₈.", "No moments survive from a start with parallel spins.", "The band gap is indirect, from the zone-boundary point k = (0.5, −0.5, 0) to Γ. The least direct gap lies at the zone-boundary point k = (−0.5, 0.5, 0.5). Here k is in the reciprocal axes of the conventional cell."]}, "run_times": {"relaxation_and_ground_state": ["The learned potential PET-MAD, first guess at the structure, which DFT may not use (73 atoms): 44 s on 4 vCPUs (AMD EPYC).", "r²SCAN+rVV10 single point, 2 runs (73 atoms, 12 k-points, spin-polarised): 18 to 19 s each on 16 vCPUs (AMD EPYC).", "r²SCAN+rVV10 relaxation, 6 runs (73 atoms): from 15 s (12 k-points, 2 steps) to 67 s (12 k-points, 15 steps) on 16 vCPUs (AMD EPYC), summing to 4.1 min.", "r²SCAN+rVV10 single point with band energies, 2 runs (73 atoms, 12 k-points): 35 s (bands at 86 k-points) and 36 s (bands at 44 k-points) on 16 vCPUs (AMD EPYC).", "Together these used 97 vCPU-minutes."]}}